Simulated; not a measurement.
{"formula": "CaCdAsH", "space_group": "R-3m", "property": "electric field gradients and quadrupole couplings", "method": {"name": "r²SCAN", "program": "dft", "known_error": "In our tests on 74 crystals, 83 quadrupole couplings of various elements lay typically 10% from the measured ones, and within 25% four times in five, though small ones can be far off."}, "notes": ["The gradients are for atoms at rest. Vzz is the tensor's principal value of largest size. A coupling is the size of eQVzz/h, for the isotope's tabulated quadrupole moment Q (Stone, IAEA, INDC(NDS)-0833, 2021). A site's number counts its element's sites in the structure's order.", "Our tests had no ²H.", "The remaining notes are on the crystal's structure and ground state.", "The gap in r²SCAN is typically 20 to 30% too narrow, by our tests."], "values": {"sites": {"Ca1": {"Vzz_1e21_V_per_m2": 0.59, "asymmetry": 0.0, "isotope": "43Ca", "quadrupole_coupling_size_MHz": 0.584, "highest_NQR_line_MHz": 0.125}, "Ca2": {"Vzz_1e21_V_per_m2": -1.8, "asymmetry": 0.0, "isotope": "43Ca", "quadrupole_coupling_size_MHz": 1.77, "highest_NQR_line_MHz": 0.38}, "Cd": {"Vzz_1e21_V_per_m2": -0.35, "asymmetry": 0.0}, "As": {"Vzz_1e21_V_per_m2": -8.28, "asymmetry": 0.0, "Vzz_axis": "along c", "isotope": "75As", "quadrupole_coupling_size_MHz": 62.3, "highest_NQR_line_MHz": 31.1}, "H": {"Vzz_1e21_V_per_m2": 0.29, "asymmetry": 0.0, "isotope": "2H", "quadrupole_coupling_size_MHz": 0.02, "highest_NQR_line_MHz": 0.015}}}, "structure": {"cell": {"a": 4.363, "c": 29.232}, "sites": [["Ca", "3a", 0, 0, 0], ["Ca", "3b", 0, 0, 0.5], ["Cd", "6c", 0, 0, 0.2446], ["As", "6c", 0, 0, 0.3938], ["H", "6c", 0, 0, 0.1797]], "relaxed_in": "r²SCAN", "starting_structure": "a calculated one from the Alexandria database"}, "ground_state": {"method": "r²SCAN", "program": "dft", "energy_above_hull_meV_per_atom": 8, "magnetic_order": "none"}, "notes_on_the_results": {"notes": ["By Löwdin's projections, As's p orbital along the axis of Vzz holds 1.56 electrons, and the two across it 1.49 each on average. These counts move charge from anions to cations, so they compare only between sites with like neighbours, and to about 0.03 electron. In our tests an imbalance of under 0.2 electron followed the gradient poorly."]}, "run_times": {"this_property": ["r²SCAN single point with electric field gradients (8 atoms, 338 k-points): 13 s on 4 vCPUs (Intel Xeon).", "r²SCAN single point (8 atoms, 338 k-points): 17 s on 4 vCPUs (Intel Xeon).", "Together these used 2.0 vCPU-minutes."]}}